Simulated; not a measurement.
{"formula": "KCuMoCl6", "space_group": "C2/c", "property": "band gap", "method": {"name": "HSE06, without phonons or spin–orbit coupling", "program": "dft", "known_error": "In our tests on 44 magnetic insulators of 3d metals, HSE06 missed the measured gap, mostly an edge of absorption, by 0.7 eV on average, and was usually too wide."}, "notes": ["Whether the gap is direct is judged in the zone of the magnetic cell, which is twice as large as the crystal's primitive cell and folds its bands.", "An atomic sphere holds only a third to three quarters of a 4d or 5d ion's spin.", "The remaining notes are on the crystal's structure and ground state.", "r²SCAN binds monovalent Cu in halides too weakly against divalent Cu and the metal, by 0.3 to 0.5 eV for each Cu atom in our tests against measurement. So it makes the real CuCl, CuBr and CuI unstable, and halides with less Cu too stable.", "r²SCAN+U+rVV10 can choose the wrong magnetic order, or give one to a crystal that really has none."], "caution": "The crystal's structure or ground state is in some doubt; see the notes after the results.", "values": {"band_gap_eV": 1.62, "gap_type": "direct", "least_direct_gap_eV": 1.62, "sizes_of_the_largest_moments_within_atomic_spheres_μB": {"Mo": 2.05, "Cu": 0.67}}, "structure": {"cell": {"a": 6.496, "b": 10.641, "c": 13.749, "beta": 92.54}, "sites": [["K", "4a", 0, 0, 0], ["Cu", "4e", 0, 0.319, 0.25], ["Mo", "4e", 0, 0.6554, 0.25], ["Cl", "8f", 0.1322, 0.4765, 0.3516], ["Cl", "8f", 0.1687, 0.1964, 0.8618], ["Cl", "8f", 0.1797, 0.1669, 0.3407]], "relaxed_in": "r²SCAN+U+rVV10 (U = 2.7 eV on Mo)", "starting_structure": "a calculated one from the Alexandria database"}, "ground_state": {"method": "r²SCAN+U+rVV10", "program": "dft", "energy_above_hull_meV_per_atom": 31, "band_gap_eV": 0.8, "magnetic_order": "antiferromagnetic"}, "notes_on_the_results": {"notes": ["The remaining notes are on the crystal's structure and ground state.", "The crystal's relaxation began in space group P-31c with 18 atoms in the primitive cell, and didn't keep that symmetry.", "The gap in r²SCAN+U+rVV10 may be too narrow, but a U on Mo or W can also open a gap in a crystal that is really a metal."]}, "run_times": {"this_property": ["HSE06 single point with band energies (36 atoms, 6 k-points, bands at 6 k-points, spin-polarised): 2.5 min on 32 vCPUs (Intel Xeon)."]}}